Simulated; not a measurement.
{"material": "Ti(0001) on YB₂(10−11) (aluminium diboride structure)", "family": "metal films on ceramics with which they would react", "design": {"metal": "Ti(0001)", "substrate": "YB2(10-11)"}, "interface": "Ti(0001) on YB₂(10−11) (aluminium diboride structure)", "metal_structure": "hcp", "model": "A clean film on a clean face, at 0 K. It is strained to a common cell with at least six of its atoms to a layer, and never to a smaller one or a multiple of that, even where the two lattices match, so it usually meets the face at many different sites. The work of adhesion is the work to part them, or twice the metal's surface energy if that is less. The contact angle follows from it by the Young–Dupré equation.", "method": "r²SCAN+rVV10 with PAW at 450 eV, in the DFT code. The learned potential PET-MAD searched for the face's reconstruction and the film's placing, and DFT relaxed the lowest that it found, with the ceramic's lower half held and the film's outer layers rigid. There is no dipole correction. Each material's crystal and surface energy, and an insulator's band edges, were calculated once beforehand, and aren't among this design's timed runs.", "check_against_measurements": {"summary": "This method failed its check. On 45 pairs that would react, changes in the work of adhesion were 1.3 J/m² from those of liquid drops, mostly read at second hand, where 0.45 was allowed and predicting none gives 0.94. Under half of the large changes had the right sign. The drops' works were divided by 0.78, for temperature. A real drop lies on the products of its reaction, while this film lies on the unreacted crystal. The angle was not scored, and the height and any barrier are unchecked.", "properties": {}}, "caution": "Some of these results are doubtful; see the notes after them.", "work_of_adhesion_J_per_m2": 3.59, "work_to_part_J_per_m2": 3.59, "work_to_part_before_sides_relax_J_per_m2": 4.93, "work_to_part_by_PET_MAD_J_per_m2": 3.44, "given_back_as_sides_relax_J_per_m2": {"film": 0.82, "ceramic": 0.52}, "contact_angle_degrees": 61, "metal_surface_energy_J_per_m2": 2.4, "ceramic_surface_energy_mean_of_both_faces_J_per_m2": 2.04, "first_layer_above_highest_ceramic_atom_angstrom": 1.89, "first_layer_to_nearest_ceramic_atom": {"Ti–B": {"least_angstrom": 2.26, "mean_angstrom": 2.57, "film_atoms": 13, "film_atoms_near_the_least": 8, "near_means_within_angstrom": 0.35}, "Ti–Y": {"least_angstrom": 2.88, "mean_angstrom": 3.11, "film_atoms": 13, "film_atoms_near_the_least": 11, "near_means_within_angstrom": 0.35}}, "in_the_top_angstrom_of_a_cell_of_the_bare_face": "1 Y and 2 B", "area_angstrom2": 94.8, "film_principal_strains": [0.0243, -0.0408], "angle_as_laid_between_film_shortest_in_plane_bond_and_face_shortest_repeat_degrees": 22.6, "k_mesh": [5, 2, 1], "crystals": ["YB₂ is indexed in P6/mmm, with a = 3.294 Å, c = 3.857 Å, as DFT relaxed it. It started from the Crystallography Open Database's entry 1510853, which PET-MAD relaxed first."], "structure_relaxed_by_PET_MAD": {"cell_angstrom": [[-4.003, 3.116, 0.0], [-10.422, -15.58, 0.0], [0.0, 0.0, 27.527]], "elements": ["B", "B", "B", "B", "B", "B", "Y", "Y", "Y", "Y", "Y", "Y", "B", "B", "B", "B", "B", "B", "B", "B", "B", "B", "B", "B", "Y", "Y", "Y", "Y", "Y", "Y", "B", "B", "B", "B", "B", "B", "B", "B", "B", "B", "B", "B", "Y", "Y", "Y", "Y", "Y", "Y", "B", "B", "B", "B", "B", "B", "B", "B", "B", "B", "B", "B", "Y", "Y", "Y", "Y", "Y", "Y", "B", "B", "B", "B", "B", "B", "Ti", "Ti", "Ti", "Ti", "Ti", "Ti", "Ti", "Ti", "Ti", "Ti", "Ti", "Ti", "Ti", "Ti", "Ti", "Ti", "Ti", "Ti", "Ti", "Ti", "Ti", "Ti", "Ti", "Ti", "Ti", "Ti", "Ti", "Ti", "Ti", "Ti", "Ti", "Ti", "Ti", "Ti", "Ti", "Ti", "Ti", "Ti", "Ti", "Ti", "Ti", "Ti", "Ti", "Ti", "Ti", "Ti", "Ti", "Ti", "Ti", "Ti", "Ti", "Ti"], "positions_angstrom": [[-8.709, -12.686, 5.525], [-7.639, -9.57, 5.525], [-6.569, -6.454, 5.525], [-5.499, -3.338, 5.525], [-13.781, -12.686, 5.525], [-4.429, -0.222, 5.525], [-10.178, -10.44, 5.5], [-9.108, -7.324, 5.5], [-8.038, -4.208, 5.5], [-2.966, -4.208, 5.5], [-11.248, -13.556, 5.5], [-1.896, -1.092, 5.5], [-12.723, -11.308, 6.014], [-7.65, -11.308, 6.014], [-6.58, -8.192, 6.014], [-5.51, -5.076, 6.014], [-3.371, 1.156, 6.014], [-4.441, -1.96, 6.014], [-11.557, -11.708, 7.512], [-10.488, -8.592, 7.512], [-9.418, -5.476, 7.512], [-4.345, -5.476, 7.512], [-2.205, 0.756, 7.512], [-3.275, -2.36, 7.512], [-9.092, -12.553, 7.958], [-8.023, -9.438, 7.958], [-6.953, -6.322, 7.958], [-5.883, -3.206, 7.958], [-14.165, -12.554, 7.958], [-4.813, -0.09, 7.958], [-10.542, -10.314, 8.277], [-9.472, -7.198, 8.277], [-8.402, -4.082, 8.277], [-3.33, -4.082, 8.277], [-11.612, -13.43, 8.277], [-2.26, -0.966, 8.277], [-9.472, -10.689, 9.833], [-8.4, -7.574, 9.84], [-7.334, -4.444, 9.867], [-6.266, -1.327, 9.848], [-10.54, -13.801, 9.84], [-1.189, -1.327, 9.847], [-11.998, -11.565, 10.201], [-10.931, -8.456, 10.202], [-5.854, -8.447, 10.215], [-4.798, -5.313, 10.247], [-2.642, 0.916, 10.214], [-3.718, -2.193, 10.215], [-9.482, -12.44, 10.588], [-8.42, -9.33, 10.585], [-7.335, -6.196, 10.623], [-6.282, -3.058, 10.622], [-0.13, 0.047, 10.598], [-5.196, 0.066, 10.601], [-12.414, -9.699, 12.098], [-7.368, -9.715, 12.09], [-6.302, -6.561, 12.141], [-5.233, -3.397, 12.151], [-13.479, -12.777, 12.125], [-4.118, -0.282, 12.114], [-9.861, -10.604, 12.523], [-8.793, -7.482, 12.494], [-7.725, -4.32, 12.581], [-6.648, -1.147, 12.517], [-10.913, -13.663, 12.537], [-1.553, -1.179, 12.552], [-12.457, -11.418, 12.848], [-11.392, -8.337, 12.851], [-6.356, -8.4, 12.861], [-5.272, -5.118, 12.981], [-3.075, 1.104, 12.885], [-4.159, -1.971, 12.857], [-10.034, -8.768, 15.049], [-11.635, -6.608, 14.507], [-12.493, -9.714, 14.479], [-14.922, -8.902, 15.201], [-16.153, -11.767, 15.108], [-17.591, -9.505, 14.566], [-17.141, -15.082, 15.194], [-18.594, -12.696, 14.53], [-18.36, -17.671, 15.132], [-19.724, -15.494, 14.556], [-20.722, -19.278, 14.497], [-17.723, -20.148, 15.587], [-19.635, -21.764, 15.128], [-12.649, -9.456, 17.325], [-13.83, -6.94, 17.357], [-14.568, -11.383, 17.233], [-15.922, -9.044, 17.478], [-16.604, -13.505, 17.366], [-13.922, -14.124, 17.052], [-18.601, -15.864, 17.322], [-15.51, -16.376, 17.239], [-20.2, -18.167, 17.348], [-17.372, -18.413, 17.526], [-22.316, -20.229, 17.041], [-19.439, -20.751, 17.575], [-10.796, -7.343, 17.24], [-11.218, -9.02, 19.714], [-12.264, -6.383, 19.714], [-13.13, -11.177, 19.714], [-14.175, -8.54, 19.714], [-15.041, -13.334, 19.714], [-16.087, -10.698, 19.714], [-16.952, -15.491, 19.714], [-17.998, -12.855, 19.714], [-18.863, -17.648, 19.714], [-19.909, -15.012, 19.714], [-20.775, -19.806, 19.714], [-17.818, -20.285, 19.714], [-19.729, -22.442, 19.714], [-12.841, -9.579, 22.027], [-13.887, -6.942, 22.027], [-14.752, -11.736, 22.027], [-15.798, -9.1, 22.027], [-16.664, -13.893, 22.027], [-13.707, -14.373, 22.027], [-18.575, -16.051, 22.027], [-15.618, -16.53, 22.027], [-20.486, -18.208, 22.027], [-17.529, -18.687, 22.027], [-22.397, -20.365, 22.027], [-19.44, -20.844, 22.027], [-10.93, -7.422, 22.027]]}, "structure_relaxed_by_DFT": {"cell_angstrom": [[-4.003, 3.116, 0.0], [-10.422, -15.58, 0.0], [0.0, 0.0, 27.527]], "elements": ["B", "B", "B", "B", "B", "B", "Y", "Y", "Y", "Y", "Y", "Y", "B", "B", "B", "B", "B", "B", "B", "B", "B", "B", "B", "B", "Y", "Y", "Y", "Y", "Y", "Y", "B", "B", "B", "B", "B", "B", "B", "B", "B", "B", "B", "B", "Y", "Y", "Y", "Y", "Y", "Y", "B", "B", "B", "B", "B", "B", "B", "B", "B", "B", "B", "B", "Y", "Y", "Y", "Y", "Y", "Y", "B", "B", "B", "B", "B", "B", "Ti", "Ti", "Ti", "Ti", "Ti", "Ti", "Ti", "Ti", "Ti", "Ti", "Ti", "Ti", "Ti", "Ti", "Ti", "Ti", "Ti", "Ti", "Ti", "Ti", "Ti", "Ti", "Ti", "Ti", "Ti", "Ti", "Ti", "Ti", "Ti", "Ti", "Ti", "Ti", "Ti", "Ti", "Ti", "Ti", "Ti", "Ti", "Ti", "Ti", "Ti", "Ti", "Ti", "Ti", "Ti", "Ti", "Ti", "Ti", "Ti", "Ti", "Ti", "Ti"], "positions_angstrom": [[-8.709, -12.686, 5.525], [-7.639, -9.57, 5.525], [-6.569, -6.454, 5.525], [-5.499, -3.338, 5.525], [-13.781, -12.686, 5.525], [-4.429, -0.222, 5.525], [-10.178, -10.44, 5.5], [-9.108, -7.324, 5.5], [-8.038, -4.208, 5.5], [-2.966, -4.208, 5.5], [-11.248, -13.556, 5.5], [-1.896, -1.092, 5.5], [-12.723, -11.308, 6.014], [-7.65, -11.308, 6.014], [-6.58, -8.192, 6.014], [-5.51, -5.076, 6.014], [-3.371, 1.156, 6.014], [-4.441, -1.96, 6.014], [-11.557, -11.708, 7.512], [-10.488, -8.592, 7.512], [-9.418, -5.476, 7.512], [-4.345, -5.476, 7.512], [-2.205, 0.756, 7.512], [-3.275, -2.36, 7.512], [-9.092, -12.553, 7.958], [-8.023, -9.438, 7.958], [-6.953, -6.322, 7.958], [-5.883, -3.206, 7.958], [-14.165, -12.554, 7.958], [-4.813, -0.09, 7.958], [-10.542, -10.314, 8.277], [-9.472, -7.198, 8.277], [-8.402, -4.082, 8.277], [-3.33, -4.082, 8.277], [-11.612, -13.43, 8.277], [-2.26, -0.966, 8.277], [-9.476, -10.687, 9.822], [-8.403, -7.577, 9.826], [-7.334, -4.444, 9.851], [-6.266, -1.333, 9.829], [-10.547, -13.799, 9.824], [-1.193, -1.325, 9.83], [-12.013, -11.557, 10.178], [-10.945, -8.45, 10.181], [-5.864, -8.445, 10.193], [-4.805, -5.316, 10.207], [-2.656, 0.921, 10.179], [-3.726, -2.197, 10.187], [-9.5, -12.43, 10.588], [-8.43, -9.326, 10.582], [-7.347, -6.198, 10.616], [-6.288, -3.055, 10.605], [-0.141, 0.049, 10.586], [-5.205, 0.064, 10.595], [-12.453, -9.686, 12.084], [-7.386, -9.706, 12.086], [-6.306, -6.576, 12.116], [-5.228, -3.4, 12.116], [-13.522, -12.773, 12.09], [-4.147, -0.28, 12.08], [-9.895, -10.584, 12.508], [-8.803, -7.483, 12.469], [-7.714, -4.322, 12.54], [-6.671, -1.143, 12.504], [-10.956, -13.652, 12.516], [-1.582, -1.18, 12.529], [-12.497, -11.393, 12.834], [-11.43, -8.318, 12.851], [-6.364, -8.383, 12.846], [-5.271, -5.121, 12.948], [-3.112, 1.098, 12.843], [-4.191, -1.973, 12.823], [-10.055, -8.765, 15.018], [-11.65, -6.607, 14.502], [-12.529, -9.674, 14.454], [-14.967, -8.856, 15.146], [-16.189, -11.761, 15.056], [-17.606, -9.508, 14.477], [-17.105, -15.12, 15.209], [-18.597, -12.73, 14.474], [-18.36, -17.667, 15.043], [-19.701, -15.5, 14.536], [-20.67, -19.278, 14.474], [-17.74, -20.108, 15.502], [-19.562, -21.771, 15.019], [-12.565, -9.454, 17.276], [-13.783, -6.935, 17.272], [-14.483, -11.276, 16.97], [-15.941, -9.056, 17.42], [-16.658, -13.376, 17.3], [-14.051, -14.039, 16.966], [-18.662, -15.841, 17.289], [-15.494, -16.352, 17.192], [-20.244, -18.122, 17.273], [-17.391, -18.344, 17.431], [-22.3, -20.181, 17.007], [-19.486, -20.686, 17.431], [-10.792, -7.333, 17.22], [-11.213, -9.005, 19.618], [-12.259, -6.369, 19.618], [-13.124, -11.163, 19.618], [-14.17, -8.526, 19.618], [-15.035, -13.32, 19.618], [-16.081, -10.683, 19.618], [-16.947, -15.477, 19.618], [-17.992, -12.84, 19.618], [-18.858, -17.634, 19.618], [-19.904, -14.998, 19.618], [-20.769, -19.791, 19.618], [-17.812, -20.271, 19.618], [-19.723, -22.428, 19.618], [-12.836, -9.565, 21.931], [-13.881, -6.928, 21.931], [-14.747, -11.722, 21.931], [-15.793, -9.085, 21.931], [-16.658, -13.879, 21.931], [-13.701, -14.358, 21.931], [-18.569, -16.036, 21.931], [-15.612, -16.516, 21.931], [-20.481, -18.193, 21.931], [-17.524, -18.673, 21.931], [-22.392, -20.351, 21.931], [-19.435, -20.83, 21.931], [-10.924, -7.408, 21.931]]}, "notes_on_the_results": {"warnings": ["The first layer's atoms have moved sideways against one another by 1.0 Å in rms, so that layer has turned or rearranged under the rest of the film, and the results are for that structure. In PET-MAD this placing takes 3.44 J/m² to part, against a median of 3.27 for all 16.", "The ceramic's top, from which the height is taken, is at its highest B, and 0.33 Å above the bare face's. Of the atoms in its outer 1 Å, 6 of 12 B have risen by 0.25 to 0.38 Å and 3 of 6 Y have sunk by 0.11 to 0.15 Å. The rest have kept their heights within 0.1 Å.", "By PET-MAD's energies of known phases, these two would react, by 0.34 eV an atom. This is their contact before any new phase has grown."]}, "run_times": ["search of a film's placings with PET-MAD (124 atoms): 119 s on 16 vCPUs (AMD EPYC).", "r²SCAN+rVV10 relaxation of a slab, 6 runs (52 to 124 atoms): 103 to 1,465 s each on 16 vCPUs (Intel Xeon)."]}